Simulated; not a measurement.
{"formula": "La5In3S", "space_group": "P-1", "property": "electric field gradients and quadrupole couplings", "method": {"name": "r²SCAN", "program": "dft", "known_error": "In our tests on 74 crystals, none a known magnet or with a U, 83 quadrupole couplings lay typically 10% from the measured ones, but small ones can be far off, and in four salts with nearly degenerate d orbitals Fe's Mössbauer splittings were mostly 1.6 to 3 times too large."}, "notes": ["The gradients are for atoms at rest. Vzz is the tensor's principal value of largest size. A coupling is the size of eQVzz/h, for the isotope's tabulated quadrupole moment Q (Stone, IAEA, INDC(NDS)-0833, 2021). A site's number counts its element's sites in the structure's order.", "Spin–orbit coupling is left out, which can move the gradients at and beside In. In our tests it moved some heavy elements' by next to nothing, and Bi's in Bi₂Se₃ by over half.", "The gradients are those of the magnetic state, whose order, uneven filling of the orbitals or slight distortion can give a site a gradient or an asymmetry that the structure's symmetry forbids. Where it makes a site's atoms differ, the largest is given. An NQR line leaves out the hyperfine field of that order, which would split it."], "caution": "Some of these results are doubtful; see the notes after them.", "values": {"sites": {"La1": {"Vzz_1e21_V_per_m2": 14.1, "asymmetry": 0.09, "isotope": "139La", "quadrupole_coupling_size_MHz": 70.2, "highest_NQR_line_MHz": 15.0}, "La2": {"Vzz_1e21_V_per_m2": 7.3, "asymmetry": 0.94, "isotope": "139La", "quadrupole_coupling_size_MHz": 36.4, "highest_NQR_line_MHz": 7.06}, "La3": {"Vzz_1e21_V_per_m2": 7.28, "asymmetry": 0.91, "isotope": "139La", "quadrupole_coupling_size_MHz": 36.3, "highest_NQR_line_MHz": 7.07}, "La4": {"Vzz_1e21_V_per_m2": -9.0, "asymmetry": 0.77, "isotope": "139La", "quadrupole_coupling_size_MHz": 44.8, "highest_NQR_line_MHz": 8.99}, "La5": {"Vzz_1e21_V_per_m2": 16.2, "asymmetry": 0.05, "isotope": "139La", "quadrupole_coupling_size_MHz": 80.9, "highest_NQR_line_MHz": 17.3}, "In1": {"Vzz_1e21_V_per_m2": 10.0, "asymmetry": 0.18, "Vzz_axis": "towards a neighbouring In", "isotope": "115In", "quadrupole_coupling_size_MHz": 187, "highest_NQR_line_MHz": 31.0}, "In2": {"Vzz_1e21_V_per_m2": 10.1, "asymmetry": 0.22, "Vzz_axis": "towards a neighbouring In", "isotope": "115In", "quadrupole_coupling_size_MHz": 189, "highest_NQR_line_MHz": 31.3}, "In3": {"Vzz_1e21_V_per_m2": 9.95, "asymmetry": 0.62, "Vzz_axis": "towards a neighbouring In", "isotope": "115In", "quadrupole_coupling_size_MHz": 186, "highest_NQR_line_MHz": 30.0}, "S1": {"Vzz_1e21_V_per_m2": -1.96, "asymmetry": 0.17, "isotope": "33S", "quadrupole_coupling_size_MHz": 3.29, "highest_NQR_line_MHz": 1.65}, "S2": {"Vzz_1e21_V_per_m2": -1.87, "asymmetry": 0.12, "isotope": "33S", "quadrupole_coupling_size_MHz": 3.13, "highest_NQR_line_MHz": 1.57}}}, "structure": {"cell": {"a": 6.794, "b": 9.763, "c": 9.792, "alpha": 119.91, "beta": 90.85, "gamma": 91.63}, "sites": [["La", "2i", 0.0163, 0.3141, 0.6775], ["La", "2i", 0.2397, 0.7558, 0.0007], ["La", "2i", 0.2448, 0.9961, 0.754], ["La", "2i", 0.2644, 0.2445, 0.241], ["La", "2i", 0.4844, 0.3492, 0.6488], ["In", "2i", 0.1935, 0.5993, 0.5931], ["In", "2i", 0.2886, 0.9913, 0.3958], ["In", "2i", 0.2922, 0.403, 1.0017], ["S", "1a", 0, 0, 0], ["S", "1d", 0.5, 0, 0]], "relaxed_in": "r²SCAN", "starting_structure": "a guess, made by putting other elements into another crystal's structure, and relaxing or resizing it with learned potentials"}, "ground_state": {"method": "r²SCAN", "program": "dft", "energy_above_hull_meV_per_atom": 14, "magnetic_order": "ferromagnetic", "kind_of_order_is_decided_in_this_method": false}, "notes_on_the_results": {"notes": ["By Löwdin's projections, In1's p orbital along the axis of Vzz holds 0.72 electrons, and the two across it 0.86 each on average; In2's p orbital along the axis of Vzz holds 0.72 electrons, and the two across it 0.84 each on average; In3's p orbital along the axis of Vzz holds 0.72 electrons, and the two across it 0.84 each on average. These counts move charge from anions to cations, so they compare only between sites with like neighbours, and to about 0.03 electron. In our tests an imbalance of under 0.2 electron followed the gradient poorly.", "At La1, La2, La3, La4, La5, S1 and S2, a coarser mesh of k-points may change the gradient by up to a quarter, or by 0.04 × 10²¹ V/m² where it is small.", "Where the asymmetry is near 1, Vzz's sign and axis say little.", "The remaining notes are on the crystal's structure and ground state.", "The magnetic order is undecided, since the lowest states are too close to rank with confidence. DFT often gives a metal weak moments that the real one lacks, so this one's may not be real."]}, "run_times": {"this_property": ["r²SCAN single point with electric field gradients, 2 runs (18 atoms, spin-polarised): 2.7 min (180 k-points) and 6.8 min (420 k-points) on 16 vCPUs (AMD EPYC).", "r²SCAN single point (18 atoms, 180 k-points, spin-polarised): 4.0 min on 16 vCPUs (AMD EPYC).", "Together these used 3.6 vCPU-hours."]}}